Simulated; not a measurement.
{"formula": "Cu6CrO8", "space_group": "Pm-3", "property": "orbital make-up of the electronic states", "method": {"name": "r²SCAN+U (U = 3 eV on Cu and 1 eV on Cr), with Löwdin's projections of the states", "program": "our DFT code", "known_error": "In our tests on eleven compounds of Cr to Ni, VASP's U, which acts on other orbitals than our DFT code's, gave the d states 1 to 9 points more of the valence edge, in one made the lowest empty state another band's, and moved the d states' centre up by up to 0.4 eV and the anion's p down by up to 0.6 in the five where those were compared, while another choice of orbitals often changes a share by 10 to 60% of itself."}, "notes": ["Our DFT code projects the states on free atoms' orbitals, made orthogonal by Löwdin's method, and our own script averages over energy, so counts and shares are approximate.", "A shell's centre is the mean energy of the middle 80% of its filled states, over all its element's atoms, and its marks are the means around their 10% and 90% points. Its count includes its share of the bonds, so a formally empty shell has one too.", "What a shell has below the lowest energy that is counted, as in the 2s bands of N, O and F, is left out, so its count can be short.", "Energies are from the valence-band top, and states are counted down to −12 eV. A shell may have gaps between its marks, so its centre is a mean and needn't be a level. Weight in a distant band can pull a mark far out, and the centre too.", "The U lowers the filled states of the shell that it acts on and raises the empty ones, so these figures depend on its size.", "The shares of the highest filled and the lowest empty state are means over any states that are degenerate with them. Those within 0.3 eV can differ, since a flatter band nearby can outweigh that state.", "The rest of the states lies in shells that aren't named, such as most elements' outer s, or in no orbital, as between the atoms. Most metals' empty p shells aren't projected on, so their neighbours' counts and shares take in part of that weight.", "The remaining notes are on the crystal's structure and ground state.", "In our tests on ten oxides and oxychlorides of divalent Cu, the gap in r²SCAN with a U missed measured ones by 0.4 eV on average, and was from 1.0 too narrow to 0.4 too wide.", "r²SCAN+U can choose the wrong magnetic order, or give one to a crystal that really has none."], "caution": "The crystal's structure or ground state is in some doubt; see the notes after the results.", "values": {"filled_shells": {"Cu 3d": {"electrons_per_atom": 9.2, "centre_eV": -4.1, "lower_mark_eV": -6.3, "upper_mark_eV": -2.2}, "Cr 3d": {"electrons_per_atom": 4.0, "centre_eV": -3.32, "lower_mark_eV": -6.4, "upper_mark_eV": -1.9}, "O 2p": {"electrons_per_atom": 5.0, "centre_eV": -3.86, "lower_mark_eV": -6.8, "upper_mark_eV": -1.3}}, "shares_within_0.3_eV_of_the_valence_band_top_percent": {"O 2p": 65, "Cu 3d": 30, "Cr 3d": 1, "the rest": 4}, "shares_within_0.3_eV_of_the_conduction_band_bottom_percent": {"Cu 3d": 48, "O 2p": 26, "Cr 3d": 17, "the rest": 9}, "shares_of_the_highest_filled_state_percent": {"O 2p": 68, "Cu 3d": 27, "Cr 3d": 1, "the rest": 4}, "shares_of_the_lowest_empty_state_percent": {"Cu 3d": 55, "O 2p": 20, "Cr 3d": 15, "the rest": 10}}, "structure": {"cell": {"a": 5.404}, "sites": [["Cu", "6f", 0.2519, 0, 0.5], ["Cr", "1a", 0, 0, 0], ["O", "8i", 0.2263, 0.2263, 0.2263]], "relaxed_in": "r²SCAN+U (U = 3 eV on Cu and 1 eV on Cr)", "starting_structure": "a calculated one from the Alexandria database"}, "ground_state": {"method": "r²SCAN+U", "program": "our DFT code", "energy_above_hull_meV_per_atom": 156, "magnetic_order": "antiferromagnetic"}, "notes_on_the_results": {"notes": ["The remaining notes are on the crystal's structure and ground state.", "In its magnetic order, a distortion strains the crystal by up to 3.0% and shifts atoms by up to 0.09 Å, which is averaged out in the structure that is given.", "The electrons with a U may settle in several states, and this is the lowest that a search found in this cell."]}, "run_times": {"this_property": ["Our DFT code, r²SCAN+U single point with density of states (30 atoms, 5×5×5 k-mesh, 9×9×9 k-mesh for the density of states, spin-polarised): 4.9 min on 16 vCPUs (AMD EPYC)."]}}